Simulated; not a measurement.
{"formula": "Ba2RhPt", "space_group": "Amm2", "property": "Bader charges", "method": {"name": "r²SCAN, with Bader's analysis of the density", "program": "our DFT code", "known_error": "In our tests on over 100 crystals, our DFT code's and VASP's mean charges of an element differed by 0.01 e in the median, and by about 0.3 e at most, in perchlorates, where our DFT code's match a calculation with all the electrons."}, "notes": ["A Bader charge is not an oxidation state: in a salt it's usually smaller, and in an alloy it also counts how the atoms share the space.", "Our own script averages the atoms' charges, and gives any maximum of the density on a bond between two like atoms of a non-metal or metalloid to those atoms.", "Electrons between the atoms, as in an electride, count as an atom's unless the density has a maximum there.", "The values leave out spin–orbit coupling."], "caution": "The crystal's structure or ground state is in some doubt; see the notes after the results.", "values": {"mean_charges_e": {"Ba": 1.16, "Rh": -1.01, "Pt": -1.31}, "mean_basin_volumes_Å3": {"Ba": 29.9, "Rh": 30.8, "Pt": 33.4}}, "structure": {"cell": {"a": 4.817, "b": 4.805, "c": 10.712}, "sites": [["Ba", "2a", 0, 0, 0], ["Ba", "2b", 0.5, 0, 0.2892], ["Rh", "2a", 0, 0, 0.6737], ["Pt", "2b", 0.5, 0, 0.5988]], "relaxed_in": "r²SCAN", "starting_structure": "a calculated one from the Alexandria database"}, "ground_state": {"method": "r²SCAN", "program": "our DFT code", "energy_above_hull_meV_per_atom": 51, "magnetic_order": "none"}, "notes_on_the_results": {"notes": ["The remaining notes are on the crystal's structure and ground state.", "Another structure of this formula, one from Alexandria in space group R3m, lies 50 meV per atom below the crystal."]}, "run_times": {"this_property": ["Our DFT code, r²SCAN single point with Bader charges (4 atoms, 1,792 k-points): 47 s on 16 vCPUs (Intel Xeon)."]}}